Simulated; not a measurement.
{"property": "adsorption energy", "adsorbate": "Sn(tBu)(NMe2)3", "adsorbate_name": "(tert-butyl)tris(dimethylamido)tin", "adsorbate_formula": "C10H27N3Sn", "surface": "bare Cu(111)", "series": ["Adsorption of compounds of Sn on bare Cu(111), changing the ligands", "Adsorption of Sn(tBu)(NMe2)3 on the metals, nitrides and oxides that meet in selective deposition, changing the surface"], "definition": "The energy of the slab with one adsorbate, less those of the relaxed clean slab and the free adsorbate, so that a negative one means binding. It has no zero-point, thermal or spin–orbit term.", "method": "Plane-wave PAW DFT, with a dipole correction and Gaussian smearing of 0.2 eV, extrapolated to none. r²SCAN+rVV10 relaxed the slabs at a cutoff of 570 eV with a shifted 2×2 mesh, and their energies are single points with a shifted 3×3 mesh. rev-vdW-DF2 and vdW-DF2 each relaxed the lowest structure and its references again, with no search of its own (so a looser form may be lower in it) and with the slab scaled to its own lattice, at 510 eV (570 for vdW-DF2). The free adsorbate is in a box, at Γ with 0.01 eV of smearing, relaxed from a conformer that the learned potential OrbMol chose. The DFT code's cutoffs are the middle of a smooth edge, and its single points have its search for lower electronic states. The slab's runs have no spin.", "slab": "The slab was cut from the bulk crystal, with 4 atomic layers. The lowest 2 are held at the bulk's places. Its pattern was then repeated in a wider cell. Its cell has 108 Cu, and one adsorbate on one side, which is 0.67 per nm².", "search": "The learned potential PET-MAD with D3 and another learned potential proposed poses from 240 starts and 48 further moves. DFT took a few steps in 13 trials, and went on to relax 5. The search was for the whole molecule, and didn't look for its reactions, whose products may lie much lower. Starts were put in contact, so a barrier may lie between the gas and a structure here.", "known_errors": "Against 16 measured energies of NH₃ and small organic molecules on Cu, Ag, Au and Pt, r²SCAN+rVV10 failed our check. It missed them by 0.22 eV on average (31% of their mean), always binding too strongly, and changes between like cases by 0.22 eV (42%). The other methods' errors in the energies were 11% in rev-vdW-DF2, 34% in vdW-DF2 and 55% in RPBE (4 cases). None of those adsorbates had Sn. Against the RPA on its own structures, on Cu, Ru, Mo and TiN, r²SCAN+rVV10 bound molecules more strongly by 0.42 eV on average (44%, in 38 cases), and atoms and radicals by 0.45 eV (12%, in 17). rev-vdW-DF2 did so by 21% and 13%. In 70 random cases, two searches that were at least as thorough as this one differed by over 0.05 eV in five (by up to 1.2 eV, or about 50%), and in a sixth only one of them found a minimum with the molecule whole. So a lower structure is missed in a few per cent or more. In 25 cases, 1.3 to 2 times the area moved the energy by 0.02 eV on average (1%), and 0.19 at most. On ten metallic faces two more held layers moved CO's and O's energies by 0.06 eV on average (2%), and by 0.13 at most.", "doubts": ["Some of these results are doubtful; see the notes after them."], "adsorption_energy_eV": {"r²SCAN+rVV10": -1.97, "rev-vdW-DF2": -1.53, "vdW-DF2": -0.98}, "agreement": "The 3 functionals agree on the sign. They span 0.99 eV, or 50% of r²SCAN+rVV10's value.", "lower_product_from_another_start": {"about": "So in r²SCAN+rVV10 the whole adsorbate is at best metastable. The barrier to this wasn't calculated and may be high, and other products may lie lower.", "binding": "It is split into C8H21N2Sn (bonded to the surface's Cu) and C2H6N (bonded to the surface's Cu). Within the adsorbate 1 Sn–N and 1 C–H bonds opened and 1 N–H bond formed.", "energy_from_the_same_zero_eV": {"r²SCAN+rVV10": -2.86, "rev-vdW-DF2": -2.35, "vdW-DF2": -1.4}}, "in_r²SCAN+rVV10": {"geometry": {"about": "A bond here is a distance within 0.4 Å of the sum of two covalent radii, or 0.3 Å with H.", "binding": "Its Sn is bonded to 1 Cu of the surface; 3 of its N are each bonded to 1 Cu of the surface.", "bonds_to_the_surface": {"adsorbate Sn (which had bonds to 1 C and 3 N) to surface Cu": {"ang": [2.56], "bond_index_ICOBI": [0.35]}, "adsorbate N (which had bonds to 2 C and 1 Sn) to surface Cu": {"ang": [2.06, 2.06, 2.06], "bond_index_ICOBI": [0.25, 0.25, 0.25]}}, "height_of_its_lowest_N_over_the_outermost_Cu_ang": 2.27, "its_most_changed_bonds_free_and_adsorbed_ang": {"Sn–N": [[2.029, 2.406], [2.04, 2.414], [2.045, 2.412]], "Sn–C": [[2.189, 2.296]], "C–N": [[1.445, 1.464], [1.445, 1.464], [1.446, 1.464], [1.447, 1.464]]}, "largest_move_in_the_slab_but_for_H_ang": {"Cu": 0.23}, "shortest_distance_to_its_periodic_images_ang": 4.79}, "parts_of_the_energy_eV": {"straining_the_slab": 0.37, "straining_the_adsorbate": 3.25, "between_its_periodic_images_without_the_slab": -0.01, "joining_the_two_in_those_shapes": -5.58}, "rVV10's_term_within_the_whole_eV": -1.22, "bader_charges_e": {"net_on_the_adsorbate's_atoms": -0.45, "at_its_closest_bonds_before_and_after": {"adsorbate Sn (which had bonds to 1 C and 3 N)": [1.97, 1.38], "adsorbate N (which had bonds to 2 C and 1 Sn)": [-1.23, -1.11], "surface Cu": [-0.03, -0.14]}}, "dipole_of_the_free_adsorbate_debye": 1.26, "work_function_clean_and_covered_eV": [4.94, 3.82], "d_band_centre_of_the_clean_site_from_the_fermi_level_eV": {"Cu": -2.6}, "other_relaxed_structures": [{"binding": "3 of its N are each bonded to 1 Cu of the surface.", "closest_bonds": ["adsorbate N (which had bonds to 2 C and 1 Sn) to surface Cu, 2.27 Å", "adsorbate N (which had bonds to 2 C and 1 Sn) to surface Cu, 2.27 Å"], "energy_from_the_same_zero_eV": -1.82}], "structure": {"about": "In Å, from the slab's nearest atom, with z along the outward normal.", "cell_ang": [[13.081, 0.0, 0.0], [-6.541, 11.329, 0.0], [0.0, 0.0, 30.0]], "adsorbate": ["Sn -2.18 -1.25 2.29", "C -3.56 -1.60 5.12", "C -2.18 -1.26 4.59", "C -1.18 -2.28 5.12", "C -1.78 0.12 5.12", "H -4.00 -2.49 4.66", "H -3.48 -1.79 6.20", "H -4.26 -0.77 5.00", "H -0.20 -2.22 4.66", "H -1.06 -2.12 6.20", "H -1.55 -3.30 5.00", "H -1.99 0.14 6.20", "H -2.33 0.94 4.67", "H -0.72 0.31 5.00", "C 1.00 -0.53 2.71", "N -0.17 0.06 2.05", "C -0.28 1.46 2.49", "H 1.92 -0.03 2.39", "H 1.10 -1.59 2.43", "H 0.94 -0.46 3.80", "H -1.21 1.90 2.15", "H 0.55 2.06 2.08", "H -0.22 1.56 3.58", "C -4.39 1.13 2.71", "N -4.32 -0.18 2.06", "C -5.47 -0.97 2.49", "H -4.42 1.04 3.80", "H -5.29 1.68 2.39", "H -3.52 1.74 2.43", "H -5.60 -0.97 3.58", "H -5.39 -2.01 2.15", "H -6.41 -0.56 2.07", "C -0.78 -4.25 2.49", "N -2.04 -3.65 2.05", "C -3.14 -4.37 2.71", "H 0.07 -3.65 2.15", "H -0.66 -5.26 2.06", "H -0.72 -4.36 3.57", "H -3.04 -4.35 3.80", "H -4.10 -3.93 2.43", "H -3.16 -5.42 2.39"], "nearest_atoms_of_the_slab": ["Cu 0.00 0.00 0.00", "Cu -2.18 -3.77 0.00", "Cu -4.35 0.00 0.00", "Cu 0.02 -5.06 -0.26", "Cu -6.57 -1.26 -0.26", "Cu 0.02 2.55 -0.26", "Cu -2.18 -1.26 -0.27", "Cu 0.04 -2.52 -0.27", "Cu -4.38 -2.55 -0.28", "Cu -2.19 1.29 -0.27", "Cu 2.21 -1.27 -0.24", "Cu -4.36 2.54 -0.24", "Cu -4.38 -5.05 -0.25", "Cu 2.20 1.27 -0.25", "Cu -6.56 1.27 -0.25", "Cu -2.18 -6.32 -0.25", "Cu -2.18 3.79 -0.24", "Cu 2.20 -3.78 -0.25", "Cu -6.55 -3.79 -0.24", "Cu 2.19 3.78 -0.24", "Cu 0.00 -7.56 -0.24", "Cu -8.72 0.00 -0.24", "Cu 2.19 -6.29 -0.23", "Cu -0.01 5.04 -0.23", "Cu -8.72 -2.53 -0.23"]}}, "as_the_other_functionals_relaxed_it": {"rev-vdW-DF2": {"lattice_longer_by_percent": 1.3, "bond_from_its_Sn_to_Cu_ang": 2.6}, "vdW-DF2": {"lattice_longer_by_percent": 5.4, "bond_from_its_Sn_to_Cu_ang": 2.75}}, "orbital_levels_from_the_vacuum_eV": {"about": "An empty level within 1.2 eV of the vacuum is left out.", "r²SCAN+rVV10": {"free_adsorbate": {"highest_filled": -4.64}}}, "notes_on_the_results": {"doubts": ["It counts as whole, but has 2 Sn–N bonds stretched by over 18%, and so has gone part of the way to a reaction."]}, "runs_below": "They are those on the slab with its adsorbate, and any that ran out of memory. The references' had like inputs, and are left out with their warnings. The first steps were stopped after six on purpose, which the DFT code can call a failure.", "run_times": ["run in the DFT code that needed more memory, 3 runs: 44 to 232 s each on 8 vCPUs (AMD EPYC).", "relaxations with a learned potential, and not DFT (149 atoms): 50 s on one shared H100.", "search for poses with the learned potential PET-MAD-S 1.6.0 and D3 (149 atoms): 3,527 s on 16 vCPUs (AMD EPYC).", "r²SCAN+rVV10 first steps from several poses in the DFT code, 4 runs (149 atoms): 1,058 to 3,031 s each on 8 vCPUs (AMD EPYC).", "r²SCAN+rVV10 relaxation, 4 runs (149 atoms): 1,571 to 3,636 s each on 8 vCPUs (AMD EPYC, Intel Xeon).", "r²SCAN+rVV10 single point, 3 runs (149 atoms): 644 to 1,738 s each on 16 vCPUs (AMD EPYC, Intel Xeon).", "rev-vdW-DF2 relaxation, 2 runs (149 atoms): 936 to 1,315 s each on 8 vCPUs (AMD EPYC).", "rev-vdW-DF2 single point, 2 runs (149 atoms): 73 to 86 s each on 32 vCPUs (AMD EPYC).", "vdW-DF2 relaxation, 2 runs (149 atoms): 481 to 508 s each on 16 vCPUs (AMD EPYC).", "vdW-DF2 single point, 2 runs (149 atoms): 103 to 129 s each on 32 vCPUs (AMD EPYC, Intel Xeon)."]}